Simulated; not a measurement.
{"formula": "Ge3N4", "space_group": "Fd-3m", "property": "an insulator's band gap by Slater's half-occupation idea, a semilocal stand-in for GW", "method": {"name": "the DFT-1/2 method, starting from the crystal as relaxed in r²SCAN", "program": "VASP 6.6.1; Quantum ESPRESSO 7.5 for the free atoms' tabulated potentials", "run_in": "PBEsol-1/2", "in_general": "Ferreira, Marques and Teles's method (2008) adds to PBEsol the change in an atom's potential on losing half an electron, cut off to give the widest gap. It is self-consistent, without spin–orbit coupling. Quantum ESPRESSO's atomic code gives that change in the potential, and VASP the levels. Our own scripts trim the change, add it to the PAW data, choose the shells and radii, and find the band edges.", "caveats": ["Its base functional and its rule for d shells were kept here partly because the alternatives overshot measured gaps further, and this crystal may have been among those compared."]}, "structure": {"origin_choice": 2, "cell": {"a": 8.215}, "sites": [["Ge", "8a", 0.125, 0.125, 0.125], ["Ge", "16d", 0.5, 0.5, 0.5], ["N", "32e", 0.2581, 0.2581, 0.2581]], "relaxed_in": "r²SCAN", "starting_structure": "a calculated one from the Materials Project"}, "values": {"band_gap_in_PBEsol-1/2_in_eV": 3.73, "excess_of_the_least_direct_gap_over_the_band_gap_in_PBEsol-1/2_in_eV": 0}, "notes_on_the_results": {"notes": ["Band gap in PBEsol-1/2, by VASP, on the structure that r²SCAN gave: 3.73 eV, direct, at Γ.", "In plain PBEsol, the valence top's projection on the atoms' orbitals is 90% N p. Half an electron was taken from N 2p.", "The radius was scanned on a coarser k-mesh, where plain PBEsol gives a gap of 2.13 eV. With N 2p's potential cut off at 1.33, 1.55 and 1.82 Å, the gap is 3.62, 3.70 and 3.23 eV, so 1.47 Å was taken, at the peak of a curve through those.", "With the correction, the projection is 91% N p at the valence top, and 55% Ge s and 39% N s at the conduction bottom.", "Band gap in r²SCAN itself, by our DFT code in the ground state: 2.68 eV, indirect, from a point near k = (0.56, 0.56, 0) to Γ. Here k is in the reciprocal axes of the conventional cell."]}, "run_times": {"this_calculation": ["VASP, PBEsol-1/2 ground state and band-edge search, with the coarser runs that choose the correction (14 atoms, 4×4×4 k-mesh): 1.8 min on 16 vCPUs (AMD EPYC)."]}}